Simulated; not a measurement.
{"formula": "LaHfSn3", "space_group": "P6_3/mmc", "property": "plasma frequency and Fermi velocity", "method": {"name": "r²SCAN", "program": "The DFT code and BoltzTraP2 26.3.1", "known_error": "In our tests on 28 metals, its plasma frequencies missed the measured ones by 13% in the median and were mostly too high, most of all in the magnets Fe and FeSn, at 1.7 and 2.6 times the measured."}, "notes": ["BoltzTraP2 interpolated the bands from 7830 irreducible k-points. The sums over the Fermi surface are at 300 K, without spin–orbit coupling. The plasma frequency is Drude's, unscreened. All electrons are taken to have one mean free path λ, which isn't calculated. Correlations that make electrons heavier are left out."], "structure": {"cell": {"a": 7.035, "c": 6.356}, "sites": [["La", "2c", "1/3", "2/3", 0.25], ["Hf", "2a", 0, 0, 0], ["Sn", "6h", 0.8037, 0.6074, 0.25]], "relaxed_in": "r²SCAN", "starting_structure": "a calculated one from the Alexandria database"}, "values": {"plasma_frequency_eV": 2.66, "rms_fermi_velocity_1e5_m_per_s": 5.37, "resistivity_times_mean_free_path_1e-16_ohm_m2": 40.2, "lowest_plasma_frequency_eV": 2.65, "highest_plasma_frequency_eV": 2.67, "resistivity_times_mean_free_path_along_best_axis_1e-16_ohm_m2": 36.3, "resistivity_times_mean_free_path_along_worst_axis_1e-16_ohm_m2": 42.5}, "ground_state": {"method": "r²SCAN", "program": "dft", "energy_above_hull_meV_per_atom": 33, "magnetic_order": "none"}, "notes_on_the_results": {"notes": ["The plasma frequency is 2.65 eV in the ab plane and 2.67 along c, with a root mean square of 2.66. On their own k-mesh, these sums have 0.26 states per eV and atom at the Fermi level.", "The resistivity times λ is 42.5 × 10⁻¹⁶ Ω m² in the ab plane and 36.3 along c, with a harmonic mean of 40.2."]}, "run_times": {"this_property": ["r²SCAN single point with band energies (10 atoms, 6×6×6 k-mesh, bands at 40 k-points): 14 s on 4 vCPUs (AMD EPYC).", "r²SCAN single point with band energies, 16 runs (10 atoms, 6×6×6 k-mesh): from 8 s (bands at 84 k-points) to 81 s (bands at 1,957 k-points) on 16 vCPUs, summing to 9.5 min.", "BoltzTraP2, band interpolation and Boltzmann transport, 6 runs (10 atoms, 6 bands): from 3 s (84 irreducible k-points) to 67 s (2,793 irreducible k-points) on 4 vCPUs (AMD EPYC), summing to 93 s.", "BoltzTraP2, band interpolation and Boltzmann transport (10 atoms, 6 bands, 7,830 irreducible k-points): 6.3 min on 32 vCPUs (AMD EPYC).", "Together these used 6.0 vCPU-hours."]}}